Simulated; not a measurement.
{"formula": "LaTi4Se8", "space_group": "R-3m", "property": "magnetic moments under pressure", "method": {"name": "r²SCAN, from cells of slightly less and more volume with the shape and atoms relaxed, at 0 K", "program": "dft", "known_error": "In our tests of r²SCAN on three strongly magnetic metals, the net moment's fall with pressure was within 12% of the measured one in two of them, but three times too small in YFe₂, and in 29 crystals whose d ln m/d ln V was 1 or more, another meta-GGA found no magnetic order in half, and typically differed by a factor of two in the rest."}, "notes": ["The remaining notes are on the crystal's structure and ground state.", "Without a U, r²SCAN can turn an insulating sulfide or selenide with moments into a metal, as r²SCAN did GaV₄S₈ in our tests, though most such metals had no gap in HSE06 either.", "r²SCAN can give a metal moments that are too large, or that the real one lacks, and can choose the wrong order."], "caution": "Some of these results are doubtful; see the notes after them.", "structure": {"cell": {"a": 7.309, "c": 21.145}, "sites": [["La", "3a", 0, 0, 0], ["Ti", "3b", 0, 0, 0.5], ["Ti", "9d", 0.5, 0, 0.5], ["Se", "6c", 0, 0, 0.2365], ["Se", "18h", 0.1629, 0.8371, 0.5717]], "relaxed_in": "r²SCAN", "starting_structure": "a calculated one from the Alexandria database"}, "values": {"log_moment_slope_with_log_volume": null, "hydrostatic_bulk_modulus_GPa": 46.6}, "ground_state": {"method": "r²SCAN", "program": "dft", "energy_above_hull_meV_per_atom": 29, "magnetic_order": "antiferromagnetic", "kind_of_order_is_decided_in_this_method": false}, "notes_on_the_results": {"notes": ["With 2% less and more volume (steps of 0.02 in ln V), and the shape and atoms relaxed, in the same magnetic order, the pressure changes by +0.97 and −0.90 GPa, which is a bulk modulus of 46.6 GPa. Each 1% of volume changes a by 0.26% and c by 0.48%.", "The integral of the spin density's size, which is 0.29 μB per atom, changes by −1.95% when squeezed and by +0.98% when stretched. Those make no single slope, as where the spin state changes. The squeezed side alone gives a d ln m/d ln V of 0.97 and the stretched side 0.49, and neither counts as a result.", "The remaining notes are on the crystal's structure and ground state.", "The magnetic order is undecided, since the lowest states are too close to rank with confidence."]}, "run_times": {"this_property": ["r²SCAN relaxation in a fixed cell, 5 runs (26 atoms, 196 k-points, spin-polarised): from 51 s (1 step) to 98 s (4 steps) on 16 vCPUs (AMD EPYC), summing to 6.2 min."]}}